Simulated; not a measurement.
{"formula": "Cs3Ba2NpO6", "space_group": "C2/m", "property": "magnetic ground state among collinear orders", "method": {"name": "r²SCAN", "program": "dft", "known_error": "On compounds of Ce, Yb and the actinides in our tests, it told rightly whether a magnet has a net moment or is an antiferromagnet in 29 of 41, and gave moments to 30 of 43 that have no magnetic order."}, "notes": ["The moments are spins alone, and a site's is that within a sphere whose radius is about 0.4 of its atom's shortest bond.", "A label such as O2 counts that element's sites, in the structure's order.", "A partly filled 5f shell has several states in r²SCAN, and a calculation can end in one that is up to 0.1 eV per atom above the lowest, with another gap and another ranking of the magnetic orders.", "The moments on neptunium are the spins alone, without the orbital moment, which opposes the spin and is usually as large or larger. The real moments on neptunium, and their order, may be quite different, or they may vanish.", "r²SCAN puts the filled 5f levels of neptunium too high and the empty ones too low, so the real gap may be much wider than r²SCAN's, as it was by 1.5 to 2 eV in our tests of three dioxides."], "caution": "Some of these results are doubtful; see the notes after them.", "values": {"magnetic_order": "ferromagnetic", "kind_of_order_is_decided_in_this_method": false, "net_moment_μB_per_formula_unit": 2.0, "magnetisation_T": 0.089, "site_moments_μB": {"Np": 1.84, "O2": -0.05}, "list_of_orders": [{"order": "parallel spins with another filling of the orbitals", "energy_meV_per_magnetic_atom": -14.3}, {"order": "spins opposed in none of the Np–Np pairs at 6.65 Å and all at 7.14 Å", "energy_meV_per_magnetic_atom": -14.3}, {"order": "spins opposed in half of the Np–Np pairs at 6.65 Å and all at 7.14 Å", "energy_meV_per_magnetic_atom": -8.0}, {"order": "parallel spins", "energy_meV_per_magnetic_atom": 0}, {"order": "spins opposed in all of the Np–Np pairs at 6.65 Å and none at 7.14 Å", "energy_meV_per_magnetic_atom": 0.1}]}, "structure": {"cell": {"a": 6.684, "b": 11.501, "c": 7.139, "beta": 107.63}, "sites": [["Cs", "2a", 0, 0, 0], ["Cs", "4g", 0, 0.3344, 0], ["Ba", "4h", 0, 0.165, 0.5], ["Np", "2d", 0, 0.5, 0.5], ["O", "4i", 0.2793, 0, 0.6816], ["O", "8j", 0.1946, 0.3654, 0.6727]], "relaxed_in": "r²SCAN", "starting_structure": "a calculated one from the Alexandria database"}, "ground_state": {"method": "r²SCAN", "program": "dft", "energy_above_hull_meV_per_atom": 0}, "notes_on_the_results": {"notes": ["By their coarse meshes of k-points, the list's energies can be several meV off.", "The magnetic order is undecided, since the states that were compared may fill their orbitals differently. The values are for the one that ends lowest.", "This is the lowest state found from seven collinear starts. The list's distances and energies, per Np, are from rougher runs with fewer k-points, on the structure relaxed from parallel spins. With the two compared states relaxed and with the full k-points, the best other state lies 3.3 meV per Np higher. The list leaves out further states, from +5.9 up.", "The rougher runs and the final ones disagree by far more than their k-points explain, so they probably reached different fillings of the orbitals. So the differences from parallel spins in the list aren't couplings of the spins, and the order is in doubt.", "Its bands and formation energy have no values with spin–orbit coupling, since the further runs for that didn't find the crystal's gap again, even without the coupling.", "The sizes of their spin moments in μB with the coupling, and in brackets without it, are: Np 1.69 (1.84), net 1.86 (2.00) per formula unit."]}}